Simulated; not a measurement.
{"formula": "HfCo6Si4", "space_group": "P-6m2", "property": "Bader charges", "method": {"name": "r²SCAN, with Bader's analysis of the density", "program": "our DFT code", "known_error": "In our tests on over 100 crystals, our DFT code's and VASP's mean charges of an element differed by 0.01 e in the median, and by about 0.3 e at most, in perchlorates, where our DFT code's match a calculation with all the electrons."}, "notes": ["Sites are numbered by element in the order of the structure's list, and are given only where an element's atoms differ by 0.05 e or more.", "A Bader charge is not an oxidation state: in a salt it's usually smaller, and in an alloy it also counts how the atoms share the space.", "Our own script averages the atoms' charges, and gives any maximum of the density on a bond between two like atoms of a non-metal or metalloid to those atoms.", "Electrons between the atoms, as in an electride, count as an atom's unless the density has a maximum there.", "The values leave out spin–orbit coupling.", "The remaining notes are on the crystal's structure and ground state.", "r²SCAN puts the magnetic metals Cr, Fe and Co too low in energy beside many of their compounds, so one that has been made can seem unstable, most of all where that element is among its competing phases.", "r²SCAN can give a metal moments that are too large, or that the real one lacks, and can choose the wrong order."], "values": {"mean_charges_e": {"Hf": 1.81, "Co": -0.48, "Si": 0.27}, "charges_of_unlike_sites_e": {"Co1": -0.42, "Co2": -0.54, "Si1": 0.46, "Si2": 0.2}, "mean_basin_volumes_Å3": {"Hf": 13.0, "Co": 11.8, "Si": 11.1}}, "structure": {"cell": {"a": 6.472, "c": 3.53}, "sites": [["Hf", "1a", 0, 0, 0], ["Co", "3j", 0.5339, 0.4661, 0], ["Co", "3k", 0.2025, 0.7975, 0.5], ["Si", "1c", "1/3", "2/3", 0], ["Si", "3k", 0.8029, 0.1971, 0.5]], "relaxed_in": "r²SCAN", "starting_structure": "a guess, made by putting other elements into a structure that a learned potential had relaxed, and scaling its cell"}, "ground_state": {"method": "r²SCAN", "program": "our DFT code", "energy_above_hull_meV_per_atom": 9, "magnetic_order": "antiferromagnetic"}, "run_times": {"this_property": ["Our DFT code, r²SCAN single point with Bader charges (22 atoms, 448 k-points, spin-polarised): 80 s on 16 vCPUs (AMD EPYC)."]}}